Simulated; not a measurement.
{"formula": "RbAuI3", "space_group": "C2/m", "property": "the paramagnet's gap, local moments and mass enhancement, from its d electrons' repulsion", "method": {"name": "DFT+DMFT, starting from the crystal as relaxed in r²SCAN+rVV10", "program": "w2dynamics 1.1.5; Quantum ESPRESSO 7.5; TRIQS 4.0.2", "settings": {"double_counting": "following", "kelvin": 600, "anion_u": true}, "run_in": "r²SCAN+DMFT at 600 K", "by_quantity": ["band gap: r²SCAN+DMFT at 600 K, paramagnetic"], "in_general": "Dynamical mean-field theory solves open d shells' density–density repulsion by quantum Monte Carlo, without magnetic order, spin–orbit coupling or correlations between atoms. It starts from DFT, with a fixed U lowering anions' p levels. U is from linear response (±0.5 eV), and J 70% of the atom's. Gaps are mostly within 1 eV of measurement (Fe₂O₃'s is nearly doubled), γ within about threefold. Some Mott insulators stay metallic. Its bands are r²SCAN's, or PBEsol's if that loop fails, lets a d count run away or loses a high spin. In our tests its gaps on r²SCAN's and PBEsol's bands differed by up to about 0.8 eV, either way. On r²SCAN's its γ was lower in 9 of 10 metals, typically by 15%, and so further below measurement in 8. On r²SCAN's bands over a third of the high-spin oxides of Mn, Fe and Co didn't settle, and so got no values. On PBEsol's, the fluoride MnF₂'s gap is 2 to 4 eV too narrow. Quantum ESPRESSO gives the bands and U. TRIQS gives the orbitals and lattice sums, and w2dynamics the Monte Carlo, which TRIQS repeats. Our own scripts run the loop, fit the self-energy, and derive gaps, masses and γ.", "caveats": ["A broad band may give none, though it holds many states. The gap is found from a self-energy that is continued from imaginary frequencies, so gaps that differ by under about 0.4 eV may differ only by noise.", "Hund's coupling, the double counting and the use of a U on anions were chosen here to suit measured gaps, masses and heat capacities, perhaps including this crystal's."]}, "structure": {"cell": {"a": 13.411, "b": 7.923, "c": 8.559, "beta": 119.11}, "sites": [["Rb", "4i", 0.2265, 0, 0.7223], ["Au", "2a", 0, 0, 0], ["Au", "2d", 0, 0.5, 0.5], ["I", "4i", 0.2221, 0, 0.1485], ["I", "8j", 0.0355, 0.2625, 0.3094]], "relaxed_in": "r²SCAN+rVV10", "starting_structure": "a measured one from the Crystallography Open Database"}, "values": {"paramagnet's_state_by_DMFT_(insulator_semimetal_bad_metal_damped_metal_or_Fermi_liquid)": "insulator", "paramagnet's_gap_by_DMFT_in_eV": 0.8, "magnetic_ions'_share_of_the_states_at_the_poorer_edge_of_the_gap_by_DMFT_taken_as_0_if_there_is_no_gap_or_a_wide_band_sets_it_in_%": 0, "mass_enhancement_by_DMFT": null, "electronic_heat_capacity_coefficient_γ_by_DMFT_per_formula_unit_in_mJ/(mol_K²)": null, "paramagnet's_largest_lasting_local_moment_along_one_axis_by_DMFT_in_μB": 0.0, "largest_instantaneous_local_moment_along_one_axis_by_DMFT_in_μB": 0.54}, "notes_on_the_results": {"notes": ["DFT+DMFT of the paramagnet at 600 K, by w2dynamics and TRIQS on Quantum ESPRESSO's r²SCAN bands without spin (with a GGA's pseudopotentials). The p levels are lowered by a fixed U, from linear response in other compounds: 3 eV on I. The d shells have U from linear response in PBEsol and J at 70% of the free atom's: 5.3 and 0.66 eV for Au1; 5.1 and 0.66 eV for Au2. Spin–orbit coupling is left out, though in Au it can decide the state.", "The paramagnet is an insulator, with a gap of 0.8 eV, where the bands have a gap of 0.6 eV. In their nearest 0.5 eV, the main bodies of states are 11% Au1 d and 1% Au2 d on the filled side and 2% Au1 d and 15% Au2 d on the empty one.", "Au1's d shell holds 9.84 electrons with its share of the bonds (9.73 in the bands), and that number fluctuates by ±0.38. Electrons in each orbital (z lies about along the site's two shortest bonds, and x across those, towards a neighbouring I): t₂g 2.00; t₂g (dxy) 2.00; t₂g 2.00; eg (dz²) 1.88; eg (dx²−y²) 1.97.", "Au1's moment is 0.39 μB at any instant, as a root mean square along one axis, and 0.01 μB of that lasts rather than being screened. Its d states peak at about −5.1 eV from the middle of the gap.", "Au2's d shell holds 9.68 electrons with its share of the bonds (9.57 in the bands), and that number fluctuates by ±0.50. Electrons in each orbital, lowest level first (x and y lie about along the site's four shortest bonds): dxy 2.00; mixed 2.00; mixed 2.00; dz² 1.97; dx²−y² 1.72.", "Au2's moment is 0.54 μB at any instant, as a root mean square along one axis, and 0.00 μB of that lasts rather than being screened. Its d states peak at about −6.1 and −5.4 eV from the middle of the gap. Peaks that lie over 1 eV away are rough, and may merge. A broad band may give none, though it holds many states. The gap is found from a self-energy that is continued from imaginary frequencies, so gaps that differ by under about 0.4 eV may differ only by noise."]}, "run_times": {"this_calculation": ["Quantum ESPRESSO, DFPT@PBEsol linear-response Hubbard U with its ground state, 2 runs (10 atoms, coarse k- and q-meshes): 1.8 min (1 perturbed atom) and 2.7 min (2 perturbed atoms) on 16 vCPUs (AMD EPYC)."]}}